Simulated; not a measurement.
{"formula": "EuNi2P4", "space_group": "Fddd", "property": "Mössbauer parameters", "of": {"nucleus": "151Eu"}, "method": {"name": "r²SCAN", "program": "dft", "known_error": "In our tests its isomer shifts missed 26 measured ones by 1.3 mm/s on average, of a range of 14."}, "notes": ["The parameters are for atoms at rest. Velocities are for the γ ray of 21.54 keV. The coupling is eQVzz, for the ground level's tabulated quadrupole moment Q of +903 mb (Stone, IAEA, INDC(NDS)-0833, 2021).", "The isomer shift is against EuF₃, from the density at the nucleus by a straight line that is fitted to the measured shifts of 26 sites. It spreads the shifts of Eu(II) about half as widely again as they are measured. For Eu(III) it has held only in oxides and a fluoride. Beside Cl and Br, r²SCAN left that ion partly divalent, and its shift 4 mm/s too low. We haven't compared this nucleus's calculated couplings with measured ones.", "Spin–orbit coupling is left out, which can move the gradients at and beside Eu. In our tests it moved some heavy elements' by next to nothing, and Bi's in Bi₂Se₃ by over half.", "The gradients are those of the magnetic state, whose order, uneven filling of the orbitals or slight distortion can give a site a gradient or an asymmetry that the structure's symmetry forbids.", "In a metal, Eu that is really trivalent or of intermediate valence can come out too nearly divalent, with a shift that is several mm/s too low.", "The remaining notes are on the crystal's structure and ground state.", "r²SCAN puts Eu's filled 4f levels too high, which narrows the gap of a compound of divalent Eu or closes it, and its volume can be 5% too small.", "r²SCAN can choose the wrong magnetic order in a metal."], "caution": "The crystal's structure or ground state is in some doubt; see the notes after the results.", "values": {"sites": {"Eu": {"isomer_shift_mm_per_s": -10.4, "quadrupole_coupling_mm_per_s": 8.21, "Vzz_1e21_V_per_m2": 6.53, "asymmetry": 0.77, "Vzz_axis": "along c"}}}, "structure": {"origin_choice": 2, "cell": {"a": 5.163, "b": 9.336, "c": 18.961}, "sites": [["Eu", "8a", 0.125, 0.125, 0.125], ["Ni", "16g", 0.125, 0.125, 0.5042], ["P", "32h", 0.064, 0.317, 0.569]], "relaxed_in": "r²SCAN", "starting_structure": "a calculated one from the Open Quantum Materials Database"}, "ground_state": {"method": "r²SCAN", "program": "dft", "energy_above_hull_meV_per_atom": 0, "magnetic_order": "antiferromagnetic", "kind_of_order_is_decided_in_this_method": false}, "notes_on_the_results": {"notes": ["No hyperfine field is given, since in our tests at Eu and Gd its contact part was 3 to 8 times the whole measured field.", "The remaining notes are on the crystal's structure and ground state.", "The magnetic order is undecided, since the lowest states are too close to rank with confidence."]}, "run_times": {"this_property": ["r²SCAN single point with electric field gradients, 2 runs (28 atoms, spin-polarised): 2.0 min (240 k-points) and 2.0 min (128 k-points) on 16 vCPUs (AMD EPYC)."]}}